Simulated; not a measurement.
{"formula": "KTl2SnBr6", "space_group": "P2_1/c", "property": "Mössbauer parameters", "of": {"nucleus": "119Sn"}, "method": {"name": "r²SCAN+rVV10", "program": "dft", "known_error": "In our tests its isomer shifts missed 27 measured ones by 0.12 mm/s on average, and its splittings were typically a quarter off, and too large for tin(II)."}, "notes": ["The parameters are for atoms at rest. Velocities are for the γ ray of 23.87 keV. The splitting has the sign of eQVzz, for the excited level's tabulated quadrupole moment Q of −132 mb (Stone, IAEA, INDC(NDS)-0833, 2021).", "The hyperfine field rests on the calculated magnetic order, leaves out its orbital and dipolar parts, and isn't given as a value. At Sb in Pd₂MnSb it was 15% too large (Phys. Rev. C 13, OSTI 7362589).", "The isomer shift is against CaSnO₃ or SnO₂, from the density at the nucleus by a straight line that is fitted to the measured shifts of 27 sites. How well it ranks similar crystals hasn't been tested.", "Spin–orbit coupling is left out, which can move the gradients at and beside Tl and Sn. In our tests it moved some heavy elements' by next to nothing, and Bi's in Bi₂Se₃ by over half.", "The gradients are those of the magnetic state, whose order, uneven filling of the orbitals or slight distortion can give a site a gradient or an asymmetry that the structure's symmetry forbids.", "The remaining notes are on the crystal's structure and ground state.", "r²SCAN+rVV10 can choose the wrong magnetic order, or give one to a crystal that really has none."], "caution": "The crystal's structure or ground state is in some doubt; see the notes after the results.", "values": {"sites": {"Sn": {"isomer_shift_mm_per_s": 2.82, "quadrupole_splitting_mm_per_s": -0.06, "Vzz_1e21_V_per_m2": 0.73, "asymmetry": 0.55, "Vzz_axis": "at 79° to its shortest bond (to Br)", "contact_hyperfine_field_T": null}}}, "structure": {"cell": {"a": 7.284, "b": 8.509, "c": 12.769, "beta": 121.14}, "sites": [["K", "2a", 0, 0, 0], ["Tl", "4e", 0.1973, 0.098, 0.7482], ["Sn", "2d", 0.5, 0, 0.5], ["Br", "4e", 0.131, 0.1595, 0.4523], ["Br", "4e", 0.2868, 0.713, 0.4286], ["Br", "4e", 0.4088, 0.0561, 0.2638]], "relaxed_in": "r²SCAN+rVV10", "starting_structure": "a calculated one from the Alexandria database"}, "ground_state": {"method": "r²SCAN+rVV10", "program": "dft", "energy_above_hull_meV_per_atom": 69, "magnetic_order": "antiferromagnetic", "kind_of_order_is_decided_in_this_method": false}, "notes_on_the_results": {"notes": ["At Sn the calculation gives a contact hyperfine field of size 604.4 T.", "By Löwdin's projections, Sn's valence shell holds 1.59 s and 1.67 p electrons, of which the p orbital along the axis of Vzz holds 0.55 electrons, and the two across it 0.56 each on average. These counts move charge from anions to cations, so they compare only between sites with like neighbours, and to about 0.03 electron. In our tests an imbalance of under 0.2 electron followed the gradient poorly. In a few test crystals an s electron was worth about +3.6 mm/s of shift, and a p electron −0.4.", "The remaining notes are on the crystal's structure and ground state.", "The magnetic order is undecided, since the lowest states are too close to rank with confidence. The spins lie 7.3 Å or more apart and hardly couple, so they would be paramagnetic at all but the lowest temperatures.", "The gap depends on the order: in r²SCAN+rVV10 and on the same k-points, another state, with a net moment of 1.0 μB per formula unit, has a gap that is 0.05 eV narrower.", "The ground state's band edges weren't searched for again with spin–orbit coupling, so its gap with that may be too wide.", "In r²SCAN+rVV10, a gap as narrow as this crystal's is often half the real one, or less."]}, "run_times": {"this_property": ["r²SCAN+rVV10 single point with electric field gradients (40 atoms, 36 k-points, spin-polarised): 1.9 min on 16 vCPUs (Intel Xeon).", "r²SCAN+rVV10 single point (40 atoms, 36 k-points, spin-polarised): 1.8 min on 16 vCPUs (Intel Xeon).", "Together these used 60 vCPU-minutes."]}}